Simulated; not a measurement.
{"formula": "NiPt", "space_group": "P4/mmm", "property": "lattice thermal conductivity", "of": {"temperature_K": 600}, "method": {"name": "the phonons' Boltzmann equation with three-phonon, four-phonon and isotope scattering but none by electrons or spins, and wave-like tunnelling between branches, on forces from r²SCAN", "program": "The DFT code, phono3py 4.13 and FourPhonon 1.3, with our own scripts for the force constants", "known_error": "In our test on six metals, against the lattice's part in published calculations that have the electrons' scattering, three came within 15% and three were about 2 to 4 times too high, and four carbides and nitrides that we checked for their high values were 4 to 9 times too high."}, "notes": ["The conductivity is a mean over directions, for the perfect lattice as it is at 0 K, whether or not that survives to this temperature.", "The force constants were fitted to the forces in 82 randomly displaced supercells, without the long-range forces of Born charges, which need a gap.", "The forces are those of its ferromagnetic order at 0 K. Heat that the spins carry is left out, and so is their scattering of phonons.", "In r²SCAN the crystal has no gap, or one of under 0.1 eV. Heat that electrons carry, which is most of a good metal's, is left out, and so is their scattering of phonons. In our test, InAs, InSb and black phosphorus, whose calculated gaps are under 0.1 eV, came within 13% of their measured conductivities. Cu, TiC and θ-TaN came within 15% of the lattice's part in published calculations that have that scattering, but W was 4 times as high. Al was about 2 to 3.5 times as high as published even without it.", "The strongest bonds set the cubic forces' share, which says little of a loosely held atom.", "The carriers' medians are weighted by the heat that each mode carries, and that of the free path needn't be the product of the other two. These medians follow whichever modes still carry the heat, so more scattering can raise them.", "Branches are counted from the lowest at each wavevector.", "The phonons' mesh has 10,051 wavevectors, and a listed mode's share of the heat is that of all its equivalent wavevectors together. The modes nearest Γ also stand for the longer waves that the mesh misses, so their shares, and those of the lowest frequencies, depend on the mesh. The four-phonon rates are sampled at random, so the lifetime and share of a mode that is scattered mostly that way can be far off.", "Tunnelling between branches is in the conductivity, and is left out of the shares of the heat and of the medians. Tunnelling isn't calculated again for any figure in grains, with one isotope or without four-phonon scattering.", "The grains' walls are taken to scatter every phonon.", "The heat capacity and the diffusivity too are the vibrations' alone.", "The supercells' electrons are smeared by 0.2 eV, which weakens any anomaly that comes from the Fermi surface.", "Wavevectors q are in the reciprocal axes of the conventional cell.", "The values leave out spin–orbit coupling.", "The remaining notes are on the crystal's structure and ground state.", "r²SCAN can give a metal moments that are too large, or that the real one lacks, and can choose the wrong order."], "caution": "Some of these results are doubtful; see the notes after them.", "structure": {"cell": {"a": 2.71, "c": 3.572}, "sites": [["Ni", "1a", 0, 0, 0], ["Pt", "1d", 0.5, 0.5, 0.5]], "relaxed_in": "r²SCAN", "starting_structure": "a calculated one from the Materials Project"}, "values": {"conductivity_W_per_m_K": 3.1, "conductivity_by_axis_W_per_m_K": {"a": 3.4, "b": 3.4, "c": 2.4}, "isotopically_pure_conductivity_W_per_m_K": 3.1, "conductivity_in_100_nm_grains_W_per_m_K": 2.6, "lattice_thermal_diffusivity_mm2_per_s": 0.99, "isochoric_heat_capacity_MJ_per_m3_K": 3.12, "heat_carriers": {"median_free_path_nm": 5.9, "median_speed_km_per_s": 2.1, "median_lifetime_ps": 2.7, "percent_of_heat_capacity_that_carries_half_the_heat": 3.3}, "frequency_below_which_heat_is_carried_cm-1": {"50%": 79, "90%": 148}, "percent_of_heat_by_frequency_cm-1": {"0 to 20": 8, "20 to 40": 14, "40 to 60": 13, "60 to 80": 16, "80 to 100": 18, "100 to 120": 12, "120 to 140": 8, "140 to 160": 4, "160 to 180": 2, "180 to 200": 4, "over 200": 3}, "percent_of_heat_by_branch": {"1": 24, "2": 29, "3": 40, "4": 4, "5": 3, "6": 1}, "modes_that_carry_the_most_heat": [{"branch": 3, "at": "q = (1/23, 0, 0)", "equivalent_wavevectors": 4, "frequency_cm-1": 25, "speed_km_per_s": 4.7, "lifetime_ps": 42, "percent_of_heat": 3.8}, {"branch": 3, "at": "q = (0, 0, 1/19)", "equivalent_wavevectors": 2, "frequency_cm-1": 20, "speed_km_per_s": 4.0, "lifetime_ps": 110, "percent_of_heat": 3.1}, {"branch": 3, "at": "q = (1/23, 1/23, 0)", "equivalent_wavevectors": 4, "frequency_cm-1": 34, "speed_km_per_s": 4.5, "lifetime_ps": 22, "percent_of_heat": 1.5}, {"branch": 1, "at": "q = (1/23, 0, 1/19)", "equivalent_wavevectors": 8, "frequency_cm-1": 15, "speed_km_per_s": 2.1, "lifetime_ps": 45, "percent_of_heat": 1.3}, {"branch": 3, "at": "q = (1/23, 0, 1/19)", "equivalent_wavevectors": 8, "frequency_cm-1": 35, "speed_km_per_s": 4.8, "lifetime_ps": 7.8, "percent_of_heat": 1.2}, {"branch": 3, "at": "q = (2/23, 1/23, 0)", "equivalent_wavevectors": 8, "frequency_cm-1": 54, "speed_km_per_s": 4.4, "lifetime_ps": 10, "percent_of_heat": 1.1}, {"branch": 3, "at": "q = (2/23, 1/23, 1/19)", "equivalent_wavevectors": 16, "frequency_cm-1": 60, "speed_km_per_s": 4.4, "lifetime_ps": 5.2, "percent_of_heat": 1.0}, {"branch": 3, "at": "q = (1/23, 1/23, 1/19)", "equivalent_wavevectors": 8, "frequency_cm-1": 42, "speed_km_per_s": 4.5, "lifetime_ps": 6.9, "percent_of_heat": 0.8}], "heat_capacity_weighted_anharmonic_linewidth_percent_of_frequency": 4.5, "cubic_forces_at_classical_thermal_displacements_percent_of_harmonic": 24, "four_phonon_percent_of_heat_carrying_phonons_scattering": 15, "tunnelling_percent_of_conductivity": 2}, "ground_state": {"method": "r²SCAN", "program": "dft", "energy_above_hull_meV_per_atom": 0, "magnetic_order": "ferromagnetic"}, "notes_on_the_results": {"notes": ["The conductivity would be 20% higher without four-phonon scattering, and 2% lower in the relaxation-time approximation.", "Our own correction for the longest sound waves, which phono3py's mesh samples poorly, gives 6% of the conductivity.", "At 600 K its phonons are strongly damped. Heat then also shifts their frequencies, which is left out, and can change the value by a third or more.", "A separate calculation of its harmonic spectrum, by frozen waves, found no imaginary mode at its own wavevectors.", "The remaining notes are on the crystal's structure and ground state.", "Learned potentials relaxed some other structures of this formula and put them higher, and DFT didn't calculate them, so one may still be lower."]}, "run_times": {"this_property": ["Drawing of randomly displaced supercells: 1 s on 4 vCPUs (Intel Xeon).", "r²SCAN single point, 82 runs (spin-polarised): from 80 s (18 atoms, 63 k-points) to 21 min (30 atoms, 100 k-points) on 16 vCPUs, summing to 6.8 h.", "r²SCAN single point, 4 runs (spin-polarised): from 4.9 min (20 atoms, 98 k-points) to 23 min (32 atoms, 60 k-points) on 32 vCPUs, summing to 47 min.", "r²SCAN single point, with its SCF unconverged, 3 runs (spin-polarised): from 4.7 min (20 atoms, 98 k-points) to 7.6 min (32 atoms, 60 k-points) on 16 vCPUs (AMD EPYC), summing to 19 min.", "phono3py and FourPhonon, phonon Boltzmann transport with three-phonon scattering and randomly sampled four-phonon processes, after a fit of force constants to given forces (2 atoms, 10,051 three-phonon q-points): 6.8 min on 16 vCPUs (AMD EPYC).", "Together these used 140 vCPU-hours."]}}